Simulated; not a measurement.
{"step": "Ti(CH3C(CH2)CH3)(CH3)Cl2* → Ti(CH3)Cl2* + CH3C(CH2)CH3*", "face": "γ-TiAl(110)", "about": "Part of a network of reactions for the thermal atomic layer deposition of TiAl on itself. The slab was cut from the crystal at rev-vdW-DF2's lattice (a = 2.808, c = 4.064 Å), and is 8.4 Å thick, with its lowest 57% of atoms held and Al outermost. Its indices are those of the usual four-atom cell, whose a is √2 times that one. In rev-vdW-DF2 it had the lowest surface energy, by only 1 to 3%, of 8 endings of 5 low-index faces that aren't polar, each in its smallest cell, at chemical potentials midway between those of the film's equilibria with its two neighbouring solids. In rev-vdW-DF2's tests of this slab with Cl, CO and an adatom, a finer k-mesh than the energies' moved an energy of adsorption by up to 0.02 eV (1.3%), a wider cell (where the site was the same) by 0.02 eV (1.4%), and more held layers by 0.09 eV (6.0%), where the percentages are of those energies' mean size. The film is taken to be this form of the crystal, though it may grow in another, or be amorphous. The clean slab has no moment in rev-vdW-DF2, but r²SCAN+rVV10 has a magnetic state that is 5 meV an atom lower, which isn't used.", "method": "Plane-wave PAW DFT in our DFT code. rev-vdW-DF2 made the structures and vibrations, from starts that learned potentials proposed, and r²SCAN+rVV10, optB88-vdW and RPBE are single points on those structures. optB88-vdW is close kin to rev-vdW-DF2, so their agreement shows little, and RPBE has no dispersion, so it binds large fragments too weakly. A star marks what is adsorbed. Each fragment is alone in its cell on a clean face, where a film that grows is crowded and rough. Energies are electronic, with no zero-point energy unless they say so. The slab is Al48Ti36, with its lowest 48 atoms held, in a cell of 1.37 nm² by 27.5 Å, with a dipole correction. Its k-mesh is 2×2 shifted for structures and 3×3 for energies, which are extrapolated from a Gaussian smearing of 0.2 eV. Each energy had a search for lower electronic states. rev-vdW-DF2's also tested for a magnet, and the other methods have spin only where it found one. Wavenumbers are with the slab held still, so by the reduced mass the stretch of a bond to one of its atoms is too low, by up to about half where that atom is much the lighter. Reactants and products are each at their lowest found, and apart, from runs that aren't among those timed here. Atoms count as bonded within 1.22 times the sum of their covalent radii plus 0.1 Å, and hollows of different stacking aren't told apart.", "search": "The learned potential PET-MAD began 64 scans, and refined the lowest, which it also tried at 24 other places. Another learned potential climbed from 32 copies of the lowest tops. DFT tried 4 of the lowest paths, and a lower one may exist. Moves between sites and conformers are taken to be faster than the step. One calculator jumped between all these structures, which is the likely cause of any warning on its trajectory's energy.", "known_errors": ["Against 15 barriers of small molecules on Ru, Rh, Ir and NiAl, derived from measurements (three are those of functionals that match molecular beams, one of them RPBE), the mean absolute error was 0.41 eV (46% of the mean size) in rev-vdW-DF2, 0.50 (55%) in r²SCAN+rVV10, 0.35 (39%) in optB88-vdW and 0.16 (18%) in RPBE. On average rev-vdW-DF2 put the 7 from the gas 0.56 eV (77%) too low, the 5 splittings on the surface 0.29 eV (31%) too low and the 3 recombinations 0.28 eV (22%) too high. In rev-vdW-DF2, 29 differences between them of over 0.2 eV (0.87 on average) were 58% off, and 86% had the right sign. So rev-vdW-DF2 missed our pass mark (0.2 eV and 25%, with differences under 50% off and 85% right in sign). RPBE met it. Trends between faces are barely tested. No measured case had a halogen, a precursor or a large ligand, or was on Mo or a silicide.", "In all 26 whole reactions that were checked against tabulated enthalpies (of metal halides, carbonyls and RuO₄), all four methods put the way from the gaseous precursor to the film too far uphill, by a mean 1.6 to 1.9 eV a molecule (47% to 57% of the mean size). Their spread doesn't show this error, and how it's shared among the steps is unknown.", "A random 162 steps were searched again on PET-MAD alone, about three times as hard and from another seed. In rev-vdW-DF2 its top was over 0.1 eV lower (about 14% of a typical barrier) in 24, and that much higher in 11. Only 10 of the lower ones were converged saddles that lead to the products, and those were at most 0.5 eV lower.", "As a test of the program alone, VASP made r²SCAN+rVV10 single points on the same structures for 1099 steps of smaller fragments without spin. Its barriers differed from our DFT code's by a mean 0.004 eV (0.6% of their mean size), and by at most 0.03."], "outcome": "On the lowest proposed path DFT found no saddle, and its start relaxed straight to the products. The top is no stationary point: DFT relaxed it with its reacting coordinates held where PET-MAD's path was highest, and with springs on any other bond within the adsorbate that was about to part.", "top_above_the_reactants_eV": {"r²SCAN+rVV10": 0.21, "optB88-vdW": 0.16, "RPBE": -0.36}, "reaction_energy_eV": {"rev-vdW-DF2": 0.0, "r²SCAN+rVV10": 0.02, "optB88-vdW": 0.0, "RPBE": -0.53, "range": "0.55 eV, 400% of their mean size (0.02 eV without RPBE)", "signs": "too near zero to tell"}, "rates": {"about": "By transition-state theory, at kT/h over the highest in free energy of the top and the two sides, with no tunnelling, diffusion or count of equivalent paths. Where two fragments meet, a constant is per site, and is to be multiplied by both coverages. The adsorbate's atoms vibrate harmonically on a rigid slab, with imaginary modes and those under 50 cm⁻¹ raised to that, which understates the entropy of what is loosely bound.", "°C": [200, 300, 400], "forward": {"rev-vdW-DF2_zero_point_change_to_the_top_eV": 0.01, "rev-vdW-DF2_prefactor_over_the_top_at_300_°C_per_s": "5.6e+14", "log10_rate_constant_per_s": {"rev-vdW-DF2": [12.5, 13.0, 13.1], "r²SCAN+rVV10": [12.3, 12.8, 13.1], "optB88-vdW": [12.8, 13.1, 13.1], "RPBE": [13.0, 13.1, 13.1], "range": [0.7, 0.3, 0.0], "range_without_RPBE": [0.5, 0.3, 0.0]}}, "backward": {"rev-vdW-DF2_zero_point_change_to_the_top_eV": 0.01, "rev-vdW-DF2_prefactor_over_the_top_at_300_°C_per_s": "2.0e+12", "log10_rate_constant_per_s": {"rev-vdW-DF2": [10.2, 10.5, 10.7], "r²SCAN+rVV10": [10.2, 10.6, 10.8], "optB88-vdW": [10.4, 10.6, 10.6], "RPBE": [5.0, 6.0, 6.7], "range": [5.4, 4.6, 4.1], "range_without_RPBE": [0.2, 0.1, 0.2]}}}, "in_rev-vdW-DF2": {"apart": {"Ti(CH3C(CH2)CH3)(CH3)Cl2*": "Ti to 4 Al and 1 Ti; C to 1 Al (×3); Cl to 1 Al (×2)", "Ti(CH3)Cl2*": "Ti to 4 Al and 1 Ti; C to 1 Al; Cl to 1 Al (×2)", "CH3C(CH2)CH3*": "no bond to the slab"}, "along_the_path": {"top": {"eV_against_the_top_on_the_structures_mesh": 0.0, "parting_Ti1–C2_Å": 3.71, "bonded": "Ti to 4 Al and 1 Ti; C to 1 Al; Cl to 1 Al (×2)"}, "after": {"eV_against_the_top_on_the_structures_mesh": -0.01, "parting_Ti1–C2_Å": 4.19, "bonded": "Ti to 4 Al and 1 Ti; C to 1 Al; Cl to 1 Al (×2)"}}, "at_the_top": {"bonds_to_the_slab_Å": {"Ti1–Ti(s)": [2.68], "Ti1–Al(s)": [2.71, 2.86, 2.93, 3.01], "C14–Al(s)": [2.16], "Cl18–Al(s)": [2.41], "Cl19–Al(s)": [2.48]}, "own_bonds_Å": {"C2–C5": 1.34, "C5–C6": 1.5, "C5–C10": 1.5, "Ti1–C14": 2.31, "Ti1–Cl18": 2.41, "Ti1–Cl19": 2.38}, "bader_charge_e": -1.1, "bader_charges_e": {"Ti1": 1.1, "C2": -0.12, "C5": -0.01, "C6": 0.02, "C10": 0.02, "C14": -0.7, "Cl18": -0.77, "Cl19": -0.75}, "work_function_eV": {"clean": 4.29, "with_it": 4.0}, "d_band_centre_of_the_bonded_atoms_when_clean_eV": 1.13, "largest_move_of_a_slab_atom_Å": 0.18, "wavenumbers_cm-1": "28 33 49 53 76 86 95 97 111 130 148 158 168 174 181 212 256 280 284 330 378 388 433 436 574 641 711 808 865 933 967 981 1050 1062 1196 1268 1351 1356 1359 1385 1389 1414 1427 1434 1448 1628 2839 2922 2927 2940 2967 2975 3013 3014 3025 3026 3114", "structure_Å": "Ti1 0.00 0.00 1.45; C2 2.33 2.30 3.19; H3 3.14 2.59 2.51; H4 1.39 2.86 3.12; C5 2.54 1.37 4.14; C6 1.49 1.01 5.15; H7 1.28 -0.07 5.12; H8 0.55 1.55 4.98; H9 1.84 1.23 6.17; C10 3.85 0.66 4.27; H11 3.70 -0.43 4.30; H12 4.34 0.93 5.23; H13 4.53 0.90 3.45; C14 -1.54 -1.50 2.28; H15 -2.63 -1.55 2.45; H16 -1.12 -2.51 2.45; H17 -1.19 -0.86 3.12; Cl18 1.67 -1.44 2.43; Cl19 -1.29 1.75 2.43; Ti(s) 0.06 0.06 -1.22; Al(s) 2.23 -1.32 0.09; Al(s) -1.96 -1.36 0.17; Al(s) 2.21 1.44 0.00; Al(s) -2.00 1.50 0.06"}}, "notes": ["In RPBE the top lies below the reactants or the products, so the barrier is only the rise to the higher of those."], "doubts": ["Some of these results are doubtful; see the notes after them."], "notes_on_the_results": {"doubts": ["Ti(CH3)Cl2* has a moment, but r²SCAN+rVV10 would make the whole slab a magnet. So that method ran without spin, and its energy includes rev-vdW-DF2's change with spin, of -0.01 eV.", "Ti(CH3)Cl2* has a moment in RPBE that differs from rev-vdW-DF2's by over 2 μB, so that energy may include the slab's own magnetism."]}, "run_times": ["a search for a fragment's poses with the learned potential PET-MAD (103 atoms): 1,926 s on 16 vCPUs (Intel Xeon).", "a search for a step's saddles with the learned potential PET-MAD (103 atoms): 4,978 s on 16 vCPUs (Intel Xeon).", "rev-vdW-DF2 search for a saddle and its ends in our DFT code, with the learned potential PET-MAD choosing the steps, 2 runs (103 atoms): 979 to 1,022 s each on 16 vCPUs (Intel Xeon).", "rev-vdW-DF2 relaxation of a slab in our DFT code (84 atoms): 24 s on 16 vCPUs (AMD EPYC).", "rev-vdW-DF2 single point on a slab in our DFT code, with a search for lower electronic states, 3 runs (84 to 103 atoms): 22 to 642 s each on 16 vCPUs (AMD EPYC, Intel Xeon).", "r²SCAN+rVV10 single point on a slab in our DFT code, with a search for lower electronic states, 2 runs (84 to 103 atoms): 122 to 182 s each on 16 vCPUs (AMD EPYC).", "optB88-vdW single point on a slab in our DFT code, with a search for lower electronic states, 2 runs (84 to 103 atoms): 37 to 50 s each on 16 vCPUs (AMD EPYC).", "RPBE single point on a slab in our DFT code, with a search for lower electronic states, 2 runs (84 to 103 atoms): 27 to 52 s each on 16 vCPUs (AMD EPYC).", "searches for saddles and their ends with a learned potential, and not DFT (103 atoms): 12 s on one shared H100.", "rev-vdW-DF2 force constants of an adsorbate by finite differences in our DFT code, 4 runs (103 atoms): 536 to 1,142 s each on 16 vCPUs (AMD EPYC, Intel Xeon)."]}